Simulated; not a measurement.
{"subject": "A step of wet etching: the Si–Ge bond of SiH₃–GeH₃, attacked in water by peracetic acid with HF, as an oxidant, with 3 further water molecules", "context": "The cluster is a free molecule that stands for one site of SiGe, with no lattice to hold it. The etchant is met in mixtures of HF, H₂O₂ and acetic acid. Clusters and etchants are crossed systematically, so this needn't be a workable etch, and one step's rate isn't a film's etch rate.", "cluster_smiles": "[SiH3:1][GeH3:2]", "etchant_smiles": "[OH:3][O:4]C(C)=O.F", "numbered_atoms": "1 is the centre, 2 leaves it, and 3 or an atom like it attacks, and parts from 4. Protons on N, O, S and halogens are free to move, so the names are of the starting forms.", "total_charge": 0, "method": {"search": "A learned potential (OrbMol-v2), with a correction for the solvent that we fitted to DFT, searched at random for the complexes, intermediates and saddles, with protons passing directly or by way of the other molecules. It kept only paths on which the named etchant breaks the named bond, though a water may bind the centre too, and which leave the cluster's other bonds whole. So an attack by another of the molecules, on another bond or on a capping group may be faster. Most of that search ran on a quicker network that we taught to copy the potential, which then refined the lowest. All structures are closed shells, so no path by way of radicals, or of the solid's own electrons and holes, was searched.", "structures_and_vibrations": "B3LYP-D4 in PySCF, in a C-PCM continuum of water with SMD's radii (but at least 2 Å for metals), then converged the lowest candidates, followed each saddle downhill to both its ends by relaxations in short steps, and gave the vibrations, by differences of its forces. Its basis is def2-SVP on H to F, and def2-TZVP on heavier atoms without the main groups' f functions, with diffuse functions on N, chalcogens and halogens. Every structure, vibration and energy here is from DFT or beyond. ", "energies": "Final energies are single points by PySCF, in the def2-TZVPD basis with density fitting, in SMD's continuum of water at 25 °C, with SMD18's radii for Br and I and at least 2 Å for each metal. Elements past Kr have def2's scalar-relativistic core potentials, and there is no other relativity, no spin–orbit coupling and no counterpoise correction. The second continuum is C-PCM, with 1.2 times the van der Waals radii (1.32 Å for H, and at least 2.4 Å for metals) and no surface tensions. The values in a vacuum are on the same structures. There most ions with two or more negative charges don't bind their last electrons, which only the basis holds in. CCSD(T) is a composite estimate of its basis limit in a vacuum, with ωB97M-V's solvation energy added: Hartree–Fock in quadruple zeta, MP2's correlation extrapolated from triple and quadruple zeta (both by PySCF), and Psi4's DLPNO-CCSD(T) less its local MP2 in triple zeta, with its normal cut-offs, but for a tight one on pairs and looser ones on triples. The bases are jun-cc-pV(n+d)Z for H, B to F and Al to Cl, cc-pwCVnZ for the d block, and aug-cc-pwCVnZ less its highest diffuse shell for the heavier p block, with core potentials from Cu on. The d block's outer cores and the heavier p block's d shells are correlated, and other cores are frozen. On 14 small reactions of ours, the local approximation was 0.014 eV (0.6% of their mean size) from canonical CCSD(T) on average, and at most 0.04 eV (3%), and bound every complex a little too weakly.", "charges_and_bond_orders": "Charges, Wiberg's bond orders (both in intrinsic atomic orbitals) and frontier levels are ωB97M-V's in SMD. Atoms are numbered by their lines in that point's own structure, and angles are in degrees.", "free_energies": "A free energy adds to each method's energy the zero-point and thermal terms of a rigid rotor and harmonic oscillator, with Grimme's free-rotor entropy for soft modes, at 1 mol/L. Each state is the lowest arrangement that was found for it, with no symmetry number or entropy of conformers, so values are for one bond. Changes of conformer and of hydrogen bonds, the moves of protons away from an intermediate's centre or within the reactants' and products' complexes, and a metal's uptake of water are all taken to be fast.", "barriers_and_rates": "The barrier is the largest rise in free energy along the path, from the separate reactants, their complex, or any intermediate that is reached before that rise's top. B3LYP-D4, with estimated thermal terms, judges which minima off the path are so reached. But where such a minimum seemed deep enough to raise the barrier, and its way in lay within about 30 kJ/mol of that top, ωB97M-V at 25 °C settles it for all methods. Every method's barrier is along the path that is lowest by ωB97M-V, which needn't be its own lowest. Rates are Eyring's, with no tunnelling or recrossing. The continuum is that of pure water at 25 °C at every temperature, which is a rough stand-in for a hot or concentrated bath, and its own entropy is counted in the energy. Bringing molecules together costs a gas's entropy here, so a barrier from the separate reactants probably grows too fast with temperature, by roughly 15 kJ/mol in 100 K, and these rates give no reliable activation energy."}, "known_errors": "These calculations missed their check against measurements, in every method. On 31 measured rates of molecules in water, ωB97M-V's barriers are 13 kJ/mol (17%) off on average, which is over a hundredfold in rate. It orders 49 of 53 clearly different pairs of molecules' rates rightly, but its differences are about as far off as the measured ones are large. Against 19 etch rates of Si, Ge and their compounds, each taken as one site's barrier, it's 27 kJ/mol (30%) off, and orders only 16 of 21 clear pairs rightly, so it doesn't predict selectivities. Its 22 activation energies are 30 kJ/mol (51%) too low on average. No molecule tested an oxidation, fluoride's attack on Si, or any bond of Si or Ge but Si–O, and nothing tested HfO₂, ZrO₂, a low-k film or any III–V compound but AlN. For bonds of Ge, ωB97M-V rightly makes SiGe slower than Si in TMAH, but with a barrier 40 kJ/mol (46%) too high. That of Ge in H₂O₂ is 57 (83%) too high, which wrongly makes it slower than Si there, though it really etches far faster. In our oxidations by peroxides, ωB97M-V is on average 14 kJ/mol (about 12% of the barrier) above CCSD(T) at 100 highest saddles whose O–O is over 1.7 Å, by up to 49, but on average level with it at 292 shorter ones. So a barrier with a long O–O is probably too high, and its choice between two mechanisms with unlike O–O lengths is unreliable. The products' complex is the lowest oxidised form that was found, which may lie further steps beyond the last saddle. In our own tests, three new searches in place of the one, with an earlier and less thorough way of following them up, moved 102 barriers by 4 kJ/mol (6%) on average, 13 of them by over 10, and by at most 26. Converging and vibrating the structures again in a triple-zeta basis on every atom moved 21 smaller cases' barriers by 1.2 kJ/mol (1.4%) on average, and by at most 4. The forces leave out the grid's response. Adding it, on a finer grid, moved 34 structures' free energies by 0.3 kJ/mol on average (0.4% of a typical barrier), and by at most 3.", "separate_reactants": {"about": "The zero of every level is the cluster alone at 1 mol/L, and the etchant together with its waters at 1 mol/L, each in the continuum. That leaves out the coming together of C₂H₄O₃ and HF from a dilute bath, whose free energy is +7 kJ/mol by ωB97M-V at 1 mol/L, from three waters round each.", "cluster": {"centre": "Si1", "centre's_charge": 0.43, "centre's_neighbours": [{"atoms": "Si1–Ge2", "group": "GeH₃, which leaves", "length_ang": 2.39, "bond_order": 1.01, "charge": 0.23}, {"atoms": "Si1–H3", "group": "H", "length_ang": 1.486, "bond_order": 0.96, "charge": -0.13, "angle_from_the_leaving_atom": 110}, {"atoms": "Si1–H4", "group": "H", "length_ang": 1.486, "bond_order": 0.96, "charge": -0.13, "angle_from_the_leaving_atom": 110}, {"atoms": "Si1–H5", "group": "H", "length_ang": 1.486, "bond_order": 0.96, "charge": -0.13, "angle_from_the_leaving_atom": 110}], "highest_filled_eV": -10.049, "lowest_empty_eV": 1.314}, "etchant_with_its_waters": {"molecules": "C₂H₄O₃ + HF + 3 H₂O", "highest_filled_eV": -11.069}}, "mechanism": "oxidation in one step", "lowest_path_found": [{"point": "the reactants' complex", "molecules": "C₂H₄O₃ + GeSiH₆ + HF + 3 H₂O", "free_energy_at_25_C_kJ_per_mol": {"ωB97M-V": 26.6, "PBE0-D3(BJ)": 25.0, "r²SCAN-D4": 27.3, "LC-ωPBE-D3(BJ)": 24.2, "ωB97M-V in C-PCM": 34.3}, "energy_without_thermal_terms_by_ωB97M-V_kJ_per_mol": -21.3, "centre": "Si1", "centre's_charge": 0.43, "centre's_neighbours": [{"atoms": "Si1–Ge2", "group": "GeH₃, which leaves", "length_ang": 2.389, "bond_order": 1.01, "charge": 0.22}, {"atoms": "Si1–H12", "group": "H", "length_ang": 1.485, "bond_order": 0.96, "charge": -0.13, "angle_from_the_leaving_atom": 111}, {"atoms": "Si1–H13", "group": "H", "length_ang": 1.488, "bond_order": 0.96, "charge": -0.13, "angle_from_the_leaving_atom": 109}, {"atoms": "Si1–H14", "group": "H", "length_ang": 1.483, "bond_order": 0.96, "charge": -0.13, "angle_from_the_leaving_atom": 111}]}, {"point": "saddle 1", "what": "Between the two ends of its descents, Si1–O3 forms, Ge2–O3 forms, Si1–Ge2 breaks, O3–O4 breaks, H22 moves from O3 to F8 and H26 moves from O10 to O7.", "unstable_mode_per_cm": "548i", "that_mode_mostly_changes": ["O3–O4", "Ge2–O3", "Si1–O3"], "free_energy_at_25_C_kJ_per_mol": {"ωB97M-V": 118.4, "PBE0-D3(BJ)": 103.6, "r²SCAN-D4": 77.1, "LC-ωPBE-D3(BJ)": 136.7, "ωB97M-V in C-PCM": 124.6}, "energy_without_thermal_terms_by_ωB97M-V_kJ_per_mol": 69.9, "centre": "Si1", "centre's_charge": 0.65, "centre's_neighbours": [{"atoms": "Si1–Ge2", "group": "GeH₃, which leaves", "length_ang": 2.491, "bond_order": 0.75, "charge": 0.17}, {"atoms": "Si1–O3", "group": "O(O)", "length_ang": 1.859, "bond_order": 0.4, "charge": -0.51, "hydrogen_bonds_accepted": 1, "angle_from_the_leaving_atom": 75}, {"atoms": "Si1–H12", "group": "H", "length_ang": 1.491, "bond_order": 0.91, "charge": -0.18, "angle_from_the_leaving_atom": 124}, {"atoms": "Si1–H13", "group": "H", "length_ang": 1.536, "bond_order": 0.8, "charge": -0.24, "angle_from_the_leaving_atom": 85}, {"atoms": "Si1–H14", "group": "H", "length_ang": 1.491, "bond_order": 0.92, "charge": -0.18, "angle_from_the_leaving_atom": 122}], "other_changing_bonds": [{"atoms": "Ge2–O3", "length_ang": 2.684, "bond_order": 0.15}, {"atoms": "O3–O4", "length_ang": 1.627, "bond_order": 0.75}, {"atoms": "O3–H22", "length_ang": 1.428, "bond_order": 0.24}, {"atoms": "F8–H22", "length_ang": 1.012, "bond_order": 0.57}]}, {"point": "the products' complex", "molecules": "C₂H₄O₂ + GeSiH₆O + F⁻ + H₃O⁺ + 2 H₂O", "free_energy_at_25_C_kJ_per_mol": {"ωB97M-V": -409.2, "PBE0-D3(BJ)": -393.6, "r²SCAN-D4": -396.8, "LC-ωPBE-D3(BJ)": -409.7, "ωB97M-V in C-PCM": -399.6}, "energy_without_thermal_terms_by_ωB97M-V_kJ_per_mol": -461.6, "centre": "Si1", "centre's_charge": 1.01, "centre's_neighbours": [{"atoms": "Si1–Ge2", "group": "GeH₃(O), which leaves", "length_ang": 3.188, "bond_order": 0, "charge": 0.82}, {"atoms": "Si1–O3", "group": "O(Ge)", "length_ang": 1.655, "bond_order": 0.74, "charge": -0.95, "hydrogen_bonds_accepted": 1}, {"atoms": "Si1–H12", "group": "H", "length_ang": 1.486, "bond_order": 0.91, "charge": -0.18}, {"atoms": "Si1–H13", "group": "H", "length_ang": 1.48, "bond_order": 0.93, "charge": -0.16}, {"atoms": "Si1–H14", "group": "H", "length_ang": 1.483, "bond_order": 0.91, "charge": -0.18}]}], "barrier": {"at_25_C_kJ_per_mol": {"ωB97M-V": 118.4, "PBE0-D3(BJ)": 103.6, "r²SCAN-D4": 77.1, "LC-ωPBE-D3(BJ)": 136.7, "ωB97M-V in C-PCM": 124.6}, "range_over_the_methods_kJ_per_mol": 59.6, "that_range_as_percent_of_ωB97M-V's_barrier": 50, "by_ωB97M-V_it_runs": "from the separate reactants to saddle 1", "its_parts_by_ωB97M-V_kJ_per_mol": {"energy_in_a_vacuum": 91.8, "the_continuum": -21.9, "zero_point_energy": -0.4, "thermal_enthalpy": 0.9, "minus_T_times_entropy": 48.0}, "the_same_rise_by_the_structures'_B3LYP-D4_kJ_per_mol": 105.7}, "rates": [{"celsius": 25, "barrier_by_ωB97M-V_kJ_per_mol": 118.4, "log10_of_the_rate_per_second_with_1_mol_per_L_of_etchant_with_its_parts_together": {"ωB97M-V": -8.0, "PBE0-D3(BJ)": -5.4, "r²SCAN-D4": -0.7, "LC-ωPBE-D3(BJ)": -11.2, "ωB97M-V in C-PCM": -9.0}}, {"celsius": 80, "barrier_by_ωB97M-V_kJ_per_mol": 127.9, "log10_of_the_rate_per_second_with_1_mol_per_L_of_etchant_with_its_parts_together": {"ωB97M-V": -6.0, "PBE0-D3(BJ)": -3.8, "r²SCAN-D4": 0.1, "LC-ωPBE-D3(BJ)": -8.7, "ωB97M-V in C-PCM": -7.0}}], "net_reaction": {"about": "That bond's reaction with the neutral reagent, between separate molecules in the continuum with no explicit water, each at 1 mol/L but for water, which is pure. The path's own products may differ from these, as by taking up water. Against eight measured equilibria, ωB97M-V's net reactions are 28 kJ/mol (109%) too favourable for the four in which HF replaces a borate's OH, and 6 (47%) off on average for the rest.", "smiles": "CC(=O)OO + [SiH3][GeH3] >> CC(=O)O + [SiH3][O][GeH3]", "free_energy_at_25_C_kJ_per_mol": {"ωB97M-V": -430.6, "PBE0-D3(BJ)": -406.8, "r²SCAN-D4": -410.4, "LC-ωPBE-D3(BJ)": -424.8, "CCSD(T)": -434.7, "ωB97M-V in C-PCM": -425.8}, "energy_without_thermal_terms_by_ωB97M-V_kJ_per_mol": -435.8}, "starts_in_the_search": 7027, "series": ["Si–GeH₃, with H or GeH₃ on the centre, in which what changes is the number of GeH₃ groups on the centre", "Si–GeH₃, with H or OH on the centre, in which what changes is the number of OH groups on the centre", "Si–GeH₃, with H or F on the centre, in which what changes is the number of F groups on the centre", "MH₃–M′H₃, in which what changes is the elements M and M′", "SiH₃–GeH₃ with each etchant"], "structures_ang": {"the separate cluster": ["Si -0.064 -1.006 -0.659", "Ge 0.063 0.990 0.649", "H -1.444 -1.201 -1.174", "H 0.865 -0.924 -1.816", "H 0.305 -2.189 0.162", "H -0.323 2.220 -0.197", "H 1.495 1.201 1.182", "H -0.896 0.911 1.854"], "the reactants' complex": ["Si 2.431 -2.065 0.535", "Ge 3.074 0.227 0.349", "O -0.969 1.735 -0.264", "O -0.832 1.544 1.143", "C -0.677 0.250 1.509", "C -0.394 0.153 2.975", "O -0.744 -0.684 0.737", "F -3.129 -0.607 -2.641", "O -0.895 -1.108 -1.981", "O -3.492 1.334 -0.779", "O 0.646 1.048 -2.519", "H 1.804 -2.337 1.853", "H 3.643 -2.919 0.412", "H 1.486 -2.445 -0.544", "H 1.926 1.191 0.692", "H 4.252 0.527 1.300", "H 3.540 0.532 -1.092", "H 0.340 1.415 -1.666", "H -0.645 1.080 3.506", "H -0.950 -0.698 3.390", "H 0.684 -0.048 3.088", "H -1.963 1.588 -0.431", "H -0.288 -0.398 -2.320", "H -0.871 -0.974 -1.005", "H -3.479 0.614 -1.450", "H -3.966 0.962 -0.018", "H 1.602 0.918 -2.408", "H -2.135 -0.836 -2.371"], "saddle 1": ["Si 0.371 -2.502 -0.787", "Ge -1.014 -1.068 -2.280", "O -0.189 -1.083 0.274", "O 0.371 -1.133 1.800", "C 1.256 -0.197 2.048", "C 1.914 -0.374 3.392", "O 1.550 0.722 1.284", "F -2.490 -0.671 0.967", "O -2.393 1.985 0.306", "O 0.087 2.274 -0.191", "O 0.607 2.274 -2.710", "H 1.805 -2.231 -0.480", "H 0.587 -3.365 -2.040", "H -0.239 -3.547 0.084", "H -1.829 0.176 -1.872", "H -1.990 -2.054 -2.971", "H -0.009 -0.607 -3.372", "H 0.569 1.396 -3.127", "H 1.945 0.598 3.903", "H 2.950 -0.705 3.213", "H 1.399 -1.120 4.011", "H -1.550 -0.880 0.655", "H -2.651 2.535 1.063", "H -2.543 1.057 0.592", "H 0.284 2.217 -1.192", "H 0.613 1.571 0.307", "H 1.510 2.592 -2.872", "H -0.921 2.142 -0.005"], "the products' complex": ["Si -0.207 -0.030 2.436", "Ge -2.087 2.023 0.884", "O -1.236 0.427 1.223", "O 1.736 0.107 -0.448", "C 1.419 1.253 -0.769", "C 2.040 2.475 -0.156", "O 0.491 1.518 -1.663", "F -0.799 -0.419 -2.568", "O 1.677 -2.471 -1.405", "O -1.849 -1.337 -0.654", "O -0.503 -3.503 -0.193", "H -0.940 -0.105 3.727", "H 0.323 -1.367 2.090", "H 0.899 0.947 2.577", "H -3.179 2.151 1.956", "H -2.641 1.838 -0.530", "H -1.012 3.109 0.997", "H -1.638 -0.700 0.091", "H 2.924 2.204 0.433", "H 1.293 2.948 0.502", "H 2.302 3.202 -0.938", "H 0.024 0.680 -2.024", "H 2.535 -2.805 -1.102", "H 1.655 -1.528 -1.120", "H -1.370 -0.920 -1.565", "H -1.375 -2.213 -0.442", "H -0.829 -4.259 -0.706", "H 0.344 -3.226 -0.635"]}, "run_times": ["search by a learned potential (OrbMol-v2) plus a model of solvation (28 atoms): 645 s on 32 vCPUs (AMD EPYC).", "convergence of saddles, with the descents to their ends, by B3LYP-D4 in C-PCM water, in PySCF (28 atoms): 755 s on 8 vCPUs (AMD EPYC).", "relaxation of the lowest candidates by B3LYP-D4 in C-PCM water, in PySCF, 3 runs (28 atoms): 136 to 955 s each on 8 vCPUs (AMD EPYC, Intel Xeon).", "vibrations by B3LYP-D4 in C-PCM water, in PySCF, 4 runs (20 to 28 atoms): 291 to 1,680 s each on 16 vCPUs (AMD EPYC, Intel Xeon).", "def2-TZVPD single points in PySCF, in four functionals in SMD water, and in ωB97M-V also in C-PCM and a vacuum, 9 runs (8 to 28 atoms): 44 to 1,691 s each on 4 vCPUs (AMD EPYC, Intel Xeon).", "search by a learned potential (OrbMol-v2) plus a model of solvation, 4 runs (8 to 9 atoms): 20 to 279 s each on 4 vCPUs (AMD EPYC).", "relaxation of the lowest candidates by B3LYP-D4 in C-PCM water, in PySCF, 5 runs (8 to 20 atoms): 14 to 468 s each on 4 vCPUs (AMD EPYC).", "vibrations by B3LYP-D4 in C-PCM water, in PySCF, 4 runs (8 to 9 atoms): 50 to 80 s each on 4 vCPUs (AMD EPYC).", "search by a learned potential (OrbMol-v2) plus a model of solvation (20 atoms): 1,059 s on 16 vCPUs (AMD EPYC)."]}